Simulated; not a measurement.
{"formula": "Cs2TlMg2F7", "space_group": "I4/mmm", "property": "refractive index and optical absorption", "method": {"name": "r²SCAN by independent particles, moved to HSE06's gap, without excitons, local fields, phonons or spin–orbit coupling", "program": "dft", "known_error": "In our tests on 54 crystals with direct gaps over 1.2 eV, it missed the refractive index measured below the gap by 3% on average, while Abbe numbers were about a quarter too high, and absorption near the edge was often only half the measured."}, "notes": ["If p, d or f levels of Tl form a band edge, spin–orbit coupling mixes them, which can shrink the spread between polarisations.", "The onsets share the error of HSE06's gap. In our tests on ten halides of Tl or Pb, HSE06 without spin–orbit coupling missed the measured gap by 0.3 eV on average, either way.", "In our tests on five halides of Tl or Pb, HSE06's gap with the coupling was 0.4 to 1.0 eV narrower than the measured one.", "Coordinates of k are in the reciprocal axes of the conventional cell.", "The remaining notes are on the crystal's structure and ground state.", "Without spin–orbit coupling, the gap in r²SCAN of a halide of Tl or Pb is typically about 10% too narrow.", "With spin–orbit coupling a gap in r²SCAN is usually too narrow, so it needn't be nearer the real one than the gap without."], "caution": "Some of these results are doubtful; see the notes after them.", "values": {"refractive_index_at_long_wavelengths": 1.62, "electronic_permittivity": 2.63, "refractive_index_at_589_nm": 1.64, "birefringence_at_long_wavelengths": 0.005, "birefringence_at_589_nm": 0.006, "abbe_number": 51, "onset_of_direct_absorption_at_1_per_μm_eV": 6.05, "onset_above_band_gap_eV": 0.03, "onset_of_direct_absorption_at_10_per_μm_eV": 6.07, "direct_absorption_at_589_nm_per_μm": 0, "efficiency_of_an_ideal_solar_cell_0.5_μm_thick_by_direct_absorption_percent": 0.0}, "structure": {"cell": {"a": 4.135, "c": 22.938}, "sites": [["Cs", "4e", 0, 0, 0.1859], ["Tl", "2a", 0, 0, 0], ["Mg", "4e", 0, 0, 0.4125], ["F", "2b", 0, 0, 0.5], ["F", "4e", 0, 0, 0.3261], ["F", "8g", 0, 0.5, 0.0886]], "relaxed_in": "r²SCAN", "starting_structure": "a calculated one from the Alexandria database"}, "ground_state": {"method": "r²SCAN", "program": "dft", "energy_above_hull_meV_per_atom": 13, "magnetic_order": "none"}, "notes_on_the_results": {"notes": ["Every transition is moved up by 0.66 eV, which makes the least direct gap 6.05 eV, as in HSE06. The band gap in HSE06 is 6.02 eV, and without phonons nothing is absorbed between the two.", "The transition across r²SCAN's least direct gap, at the zone-boundary point k = (0.5, 0, 0.5), is allowed: its Kane energy 2|p|²/m is 3.81 eV, as a mean over polarisations (5.7 across c and 0.00 along c).", "Some polarisation reaches 1 per μm at 6.05 eV, and at 6.84 eV all of them do, a spread of 0.79 eV. By axis, it is first reached at 6.05 eV across c and 6.84 eV along c.", "Up to 13 eV, the mean ε₂, smoothed by 0.1 eV, has peaks of 2.3 at 7.3 eV, 1.8 at 7.9 eV, 2.3 at 9.2 eV and 1.6 at 11.9 eV.", "Spin–orbit coupling, which is left out, narrows the least direct gap by 0.30 eV, and may move the onsets by as much."]}, "run_times": {"this_property": ["HSE06 single point with band energies (12 atoms, 25 k-points, bands at 4 k-points): 14 s on 16 vCPUs (Intel Xeon).", "r²SCAN single point with independent-particle optics (12 atoms, 100 k-points, 50-point k-mesh for the optics, 91 bands, k·p interpolation between the k-points): 32 s on 4 vCPUs (Intel Xeon).", "r²SCAN single point with independent-particle optics (12 atoms, 100 k-points, 1 k-point for the optics, 25 empty bands): 14 s on 4 vCPUs (Intel Xeon).", "Together these used 6.8 vCPU-minutes."]}}